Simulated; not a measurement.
{"formula": "MnRhPd14", "space_group": "Amm2", "property": "magnetic ground state among collinear orders", "method": {"name": "r²SCAN", "program": "dft", "known_error": "On metals of V to Ni other than oxides and halides in our tests, it told rightly whether a magnet has a net moment or is an antiferromagnet in 82 of 96, made strong magnets' net moments 14% too large on average, and gave moments to 13 of 22 that have no magnetic order. Its competing phases and elements may have used any of our builds. Put on one zero, their energies agreed within 0.13 meV per atom in nine of ten, but about one magnetic run in fifty ended in another state."}, "notes": ["The moments are spins alone, and a site's is that within a sphere whose radius is about 0.4 of its atom's shortest bond.", "A label such as Pd1 counts that element's sites, in the structure's order.", "Moments that are too large can reverse the polarisation's sign, as they do in iron.", "In our tests r²SCAN made most magnetic metals' net moments too large, a few by over half. A weak moment can be several times too large, and even a large one may not be real."], "caution": "Some of these results are doubtful; see the notes after them.", "values": {"magnetic_order": "ferromagnetic", "kind_of_order_is_decided_in_this_method": true, "net_moment_μB_per_formula_unit": 10.95, "magnetisation_T": 0.53, "site_moments_μB": {"Mn": 4.18, "Rh": 1.23, "Pd1": 0.38, "Pd2": 0.35, "Pd3": 0.41, "Pd4": 0.39, "Pd5": 0.41, "Pd6": 0.43, "Pd7": 0.41}, "spin_polarisation_at_fermi_level_percent": -65, "list_of_orders": [{"order": "parallel spins", "energy_meV_per_magnetic_atom": 0}, {"order": "spins opposed in 2/3 of the Mn–Mn pairs at 5.52 Å and all at 9.05 Å", "energy_meV_per_magnetic_atom": 27}, {"order": "spins opposed in 2/3 of the Mn–Mn pairs at 5.52 Å and half at 9.05 Å", "energy_meV_per_magnetic_atom": 28}, {"order": "spins opposed in 2/3 of the Mn–Mn pairs at 5.52 Å and none at 9.05 Å", "energy_meV_per_magnetic_atom": 29}]}, "structure": {"cell": {"a": 9.054, "b": 5.514, "c": 9.563}, "sites": [["Mn", "2a", 0, 0, 0], ["Rh", "2a", 0, 0, 0.4993], ["Pd", "2b", 0.5, 0, 0.1671], ["Pd", "2b", 0.5, 0, 0.6668], ["Pd", "4c", 0.2477, 0, 0.3347], ["Pd", "4c", 0.2486, 0, 0.8347], ["Pd", "4d", 0, 0.2497, 0.2515], ["Pd", "4e", 0.5, 0.2497, 0.9172], ["Pd", "8f", 0.2453, 0.25, 0.0828]], "relaxed_in": "r²SCAN", "starting_structure": "a calculated one from the Alexandria database"}, "ground_state": {"method": "r²SCAN", "program": "dft", "energy_above_hull_meV_per_atom": 32}, "notes_on_the_results": {"notes": ["By their coarse meshes of k-points, the list's energies can be several meV off.", "The polarisation is averaged over about 0.1 eV, and is negative since it favours the minority spin.", "This is the lowest state found from eight collinear starts. The list's distances and energies, per Mn or Rh atom, are from rougher runs with fewer k-points, on the structure relaxed from parallel spins. With the two compared states relaxed and with the full k-points, the best other state lies 26 meV per Mn or Rh atom higher. The list leaves out further states, from +51 up.", "By our own fit to the orders' energies, the couplings compete. So a non-collinear order, which this search leaves out, may be lower.", "The ground state leaves out spin–orbit coupling, which is strong on Rh, and can change or remove the moments, and with them the order and any gap."]}}